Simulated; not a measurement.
{"formula": "Cu2HfTe3", "space_group": "C2/m", "property": "point defect", "of": {"defect": "N on Te's site", "site": ["Te", "4i", 0.0807, 0, 0.8226]}, "method": {"name": "r²SCAN supercell at one k-point, searched from several starting structures in PBEsol, corrected for its size, and set against HSE06's band edges", "program": "VASP 6.6.1, with our DFT code for the band edges and the permittivity, and pydefect 0.10.1 for the correction", "known_error": "Twenty-four acceptors' levels were 0.26 eV from measured ones on average, and mostly too deep; formation energies were 0.5 eV off for Schottky and Frenkel pairs, nearly all in halides, and a like calculation of neutral oxygen vacancies was 0.8 eV off."}, "notes": ["Charges from +1 to −1 were calculated, in a supercell of 48 atoms whose images lie 11.0 Å apart. There, at one mean-value k-point, away from Γ, VASP relaxed twelve defect structures with PBEsol, and then, with r²SCAN, the best at each charge that the defect held. A relaxation stops, often at its first step in the second functional, once it is predicted to gain under 4 meV more in the first or 8 meV in the second, and that gain is counted. One that runs out of steps may have up to 50 meV left. The size correction (after Kumagai and Oba) uses a static permittivity of 11 to 22 by axis, from our DFT code's perturbation theory with r²SCAN. That functional gives this crystal a direct gap of only 0.42 eV, so the permittivity is a rough one, from a coarse k-mesh that avoids the points of high symmetry. Of three sites it is on the one that is lowest at a charge of −1, by 1.19 and 1.37 eV in PBEsol. Its other charges were started only there, and on another site its levels may differ.", "N₂ is taken as no richer than at 1000 K and 1 bar, and all else is at 0 K.", "Only the nearest neighbours are listed, so longer bonds may be left out.", "The remaining notes are on the crystal's structure and ground state.", "The ground state's two gaps alone don't show whether spin–orbit coupling has inverted the bands.", "r²SCAN puts Cu's and Ag's filled d levels too high, so such a compound's gap is typically 0.6 to 1.1 eV too narrow, and can close."], "caution": "Some of these results are doubtful; see the notes after them.", "structure": {"cell": {"a": 20.421, "b": 4.079, "c": 7.314, "beta": 98.89}, "sites": [["Cu", "4i", 0.0487, 0, 0.1492], ["Cu", "4i", 0.2859, 0, 0.5752], ["Hf", "4i", 0.3535, 0, 0.9469], ["Te", "4i", 0.0807, 0, 0.8226], ["Te", "4i", 0.2496, 0, 0.2176], ["Te", "4i", 0.4152, 0, 0.6389]], "relaxed_in": "r²SCAN", "starting_structure": "a measured one from the Crystallography Open Database"}, "values": {"host_band_gap_eV": 0.55, "stable_charges": [0, -1], "transition_levels": [{"charges": "0/-1", "above_valence_band_eV": 0.02, "below_conduction_band_eV": 0.53, "kind": "shallow acceptor"}], "formation_energy_with_fermi_level_at_valence_band_top_eV": {"0": 1.54, "-1": 1.56}, "formation_energy_with_fermi_level_in_mid_gap_eV": 1.29, "growth_for_these_energies": {"favours_the_defect": "most", "chemical_potentials_from_elements_at_0_K_eV": {"N": -1.2, "Te": -0.13}, "in_equilibrium_with": ["solid Cu₇Te₄ from OQMD", "solid CuTe from our own calculations", "solid Hf₂N₂Te from Alexandria"]}}, "ground_state": {"method": "r²SCAN", "program": "our DFT code", "energy_above_hull_meV_per_atom": 0, "magnetic_order": "none"}, "notes_on_the_results": {"notes": ["Aligned by the mean electrostatic potential, HSE06's valence-band top lies 0.30 eV below r²SCAN's, and its conduction-band bottom 0.03 eV above r²SCAN's, whose gap is 0.22 eV with the supercell's settings. These values leave out spin–orbit coupling, which narrows the ground state's gap by 0.10 eV. Unless it is said below, a deep level stays put while those edges move, so its depth changes by that edge's shift.", "The level (0/−1) is shallow: no deeper state of its hole was found by a search that began in PBEsol, and a hydrogen-like model with a calculated band mass of 0.32 free-electron masses binds it by roughly 0.019 eV.", "At a charge of −1, it has 2 Hf at 1.96 Å and 1 Cu at 2.03 Å, where Te had 2 Cu at 2.57 to 2.68 Å and 2 Hf at 2.85 Å (of which 1 Cu is now 3.21 Å away), and lies 1.0 Å off the site.", "With the Fermi level at the valence-band top, the formation energy is 6.29 eV at a charge of +1. By these runs that charge is never stable, and in a larger cell the defect may not keep it."]}, "run_times": {"this_property": ["Our DFT code, r²SCAN single point (12 atoms, 36 k-points): 8 s on 4 vCPUs (AMD EPYC 9R45).", "Our DFT code, HSE06 single point with band energies, 3 runs (12 atoms, 64 k-points): from 3.5 min (bands at 3 k-points) to 6.2 min (bands at 10 k-points) on 16 vCPUs (AMD EPYC), summing to 15 min.", "Our DFT code, HSE06 single point (12 atoms, 64 k-points): 3.0 min on 16 vCPUs (AMD EPYC).", "Our DFT code, r²SCAN single point with band energies (12 atoms, 80 k-points, bands at 4 k-points): 13 s on 4 vCPUs (Intel Xeon 6975P-C).", "Our DFT code, r²SCAN DFPT permittivity and Born charges with their ground state (12 atoms, 36 k-points): 3.2 min on 16 vCPUs (AMD EPYC).", "Our DFT code, r²SCAN DFPT Γ-point phonons with their ground state (12 atoms, 36 k-points): 29 min on 16 vCPUs (Intel Xeon).", "pydefect, finite-size charge corrections, 11 runs: 2 to 3 s each on 4 vCPUs (AMD EPYC), summing to 26 s.", "Its runs, timed or not, include those on the perfect crystal, and any on an element, but not those behind its hull of competing phases."]}}